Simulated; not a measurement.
{"step": "Rh(EtCp)(cod)* + O* → Rh(cod)* + cyclo[C(CH2CH3)(O)CHCHCHCH]*", "abbreviations": {"EtCp": "ethylcyclopentadienyl, C7H9", "cod": "1,5-cyclooctadiene, C8H12"}, "face": "Rh(111)", "about": "Part of a network of reactions for the thermal atomic layer deposition of Rh on itself. The slab was cut from the crystal at rev-vdW-DF2's lattice (a = 3.811 Å), and is 6.6 Å thick, with its lowest 50% of atoms held. In rev-vdW-DF2's tests of this slab with Cl, CO and an adatom, a finer k-mesh than the energies' moved an energy of adsorption by up to 0.01 eV (0.6%), a wider cell (where the site was the same) by 0.04 eV (2.1%), and more held layers by 0.06 eV (3.0%), where the percentages are of those energies' mean size. The clean slab has no moment in rev-vdW-DF2, but r²SCAN+rVV10 has a magnetic state that is 3 meV an atom lower, which isn't used.", "method": "Plane-wave PAW DFT in our DFT code. rev-vdW-DF2 made the structures and vibrations, from starts that learned potentials proposed, and r²SCAN+rVV10, optB88-vdW and RPBE are single points on those structures. optB88-vdW is close kin to rev-vdW-DF2, so their agreement shows little, and RPBE has no dispersion, so it binds large fragments too weakly. A star marks what is adsorbed. Each fragment is alone in its cell on a clean face, where a film that grows is crowded and rough. Energies are electronic, with no zero-point energy unless they say so. The slab is Rh100, with its lowest 50 atoms held, in a cell of 1.57 nm² by 27.5 Å, with a dipole correction. Its k-mesh is 2×2 shifted for structures and 3×3 for energies, which are extrapolated from a Gaussian smearing of 0.2 eV. Each energy had a search for lower electronic states. rev-vdW-DF2's also tested for a magnet, and the other methods have spin only where it found one. Wavenumbers are with the slab held still, so by the reduced mass the stretch of a bond to one of its atoms is too low, by up to about half where that atom is much the lighter. Reactants and products are each at their lowest found, and apart, from runs that aren't among those timed here. For a metal complex that any cycle doses, a whole silane, H2, O2, O3 and N2O, that is only among the forms in which it lands from the gas. Atoms count as bonded within 1.22 times the sum of their covalent radii plus 0.1 Å, and hollows of different stacking aren't told apart.", "search": "The learned potential PET-MAD began 64 scans, and refined the lowest, which it also tried at 24 other places. Another learned potential climbed from 32 copies of the lowest tops. DFT tried 4 of the lowest paths, and a lower one may exist. Moves between sites and conformers are taken to be faster than the step. One calculator jumped between all these structures, which is the likely cause of any warning on its trajectory's energy.", "known_errors": ["Against 15 barriers of small molecules on Ru, Rh, Ir and NiAl, derived from measurements (three are those of functionals that match molecular beams, one of them RPBE), the mean absolute error was 0.41 eV (46% of the mean size) in rev-vdW-DF2, 0.50 (55%) in r²SCAN+rVV10, 0.35 (39%) in optB88-vdW and 0.16 (18%) in RPBE. On average rev-vdW-DF2 put the 7 from the gas 0.56 eV (77%) too low, the 5 splittings on the surface 0.29 eV (31%) too low and the 3 recombinations 0.28 eV (22%) too high. In rev-vdW-DF2, 29 differences between them of over 0.2 eV (0.87 on average) were 58% off, and 86% had the right sign. So rev-vdW-DF2 missed our pass mark (0.2 eV and 25%, with differences under 50% off and 85% right in sign). RPBE met it. Trends between faces are barely tested. No measured case had a halogen, a precursor or a large ligand, or was on Mo or a silicide.", "In all 26 whole reactions that were checked against tabulated enthalpies (of metal halides, carbonyls and RuO₄), all four methods put the way from the gaseous precursor to the film too far uphill, by a mean 1.6 to 1.9 eV a molecule (47% to 57% of the mean size). Their spread doesn't show this error, and how it's shared among the steps is unknown.", "A random 162 steps were searched again on PET-MAD alone, about three times as hard and from another seed. In rev-vdW-DF2 its top was over 0.1 eV lower (about 14% of a typical barrier) in 24, and that much higher in 11. Only 10 of the lower ones were converged saddles that lead to the products, and those were at most 0.5 eV lower.", "As a test of the program alone, VASP made r²SCAN+rVV10 single points on the same structures for 1099 steps of smaller fragments without spin. Its barriers differed from our DFT code's by a mean 0.004 eV (0.6% of their mean size), and by at most 0.03."], "outcome": "On the lowest proposed path DFT couldn't converge this step's saddle, so the barrier is only an estimate, which may be too high or too low. The top is no stationary point: DFT relaxed it with its reacting coordinates held where PET-MAD's path was highest, and with springs on any other bond within the adsorbate that was about to part. Its distances from the slab were held too, as a first relaxation slid away from that point or was otherwise unsound. ", "reaction_energy_eV": {"rev-vdW-DF2": -1.09, "r²SCAN+rVV10": -1.15, "optB88-vdW": -1.08, "RPBE": -0.63, "range": "0.52 eV, 53% of their mean size (0.07 eV without RPBE)", "signs": "agree"}, "in_rev-vdW-DF2": {"apart": {"Rh(EtCp)(cod)*": "C to 1 Rh (×2)", "O*": "O to 3 Rh", "Rh(cod)*": "Rh to 3 Rh", "cyclo[C(CH2CH3)(O)CHCHCHCH]*": "O to 1 Rh; C to 1 Rh (×4)"}, "at_the_top": {"bonds_to_the_slab_Å": {"C9–Rh(s)": [2.21], "C10–Rh(s)": [2.19], "C12–Rh(s)": [2.23], "C14–Rh(s)": [2.19], "C16–Rh(s)": [2.12], "O38–Rh(s)": [1.96, 1.98, 2.04]}, "own_bonds_Å": {"C2–C6": 1.53, "C6–C9": 1.5, "C9–C10": 1.43, "Rh1–C12": 2.23, "C10–C12": 1.47, "Rh1–C14": 2.36, "C12–C14": 1.47, "C9–C16": 1.49, "C14–C16": 1.48, "Rh1–C18": 2.09, "Rh1–C20": 2.11, "C18–C20": 1.42, "C20–C22": 1.52, "C22–C25": 1.54, "Rh1–C28": 2.1, "C25–C28": 1.51, "Rh1–C30": 2.1, "C28–C30": 1.42, "C30–C32": 1.52, "C18–C35": 1.51, "C32–C35": 1.55}, "bader_charge_e": -0.62, "bader_charges_e": {"Rh1": 0.41, "C2": 0.03, "C6": 0.06, "C9": -0.06, "C10": -0.08, "C12": -0.23, "C14": -0.18, "C16": -0.08, "C18": -0.06, "C20": -0.07, "C22": 0.05, "C25": 0.05, "C28": -0.07, "C30": -0.08, "C32": 0.05, "C35": 0.05, "O38": -0.78}, "work_function_eV": {"clean": 5.42, "with_it": 3.83}, "d_band_centre_of_the_bonded_atoms_when_clean_eV": -1.77, "largest_move_of_a_slab_atom_Å": 0.23, "wavenumbers_cm-1": "24i 27 31 37 44 55 69 88 125 127 147 166 180 208 222 240 264 310 316 337 343 372 379 389 395 446 462 471 474 495 519 546 587 639 650 659 662 672 750 760 767 774 800 803 812 834 855 857 863 874 902 923 932 947 958 959 974 981 988 1013 1028 1057 1065 1140 1142 1153 1166 1168 1197 1207 1215 1226 1243 1262 1280 1285 1289 1301 1314 1317 1348 1349 1352 1393 1394 1416 1423 1439 1441 1443 1449 1454 1466 2792 2826 2894 2903 2907 2937 2942 2953 2960 2970 2972 2987 2994 2997 3004 3005 3013 3013 3019 3027 3086"}}, "notes": ["Rh(EtCp)(cod)* is taken as it lands from the gas, with no full bond from its Rh to the slab. A form with one may be much lower, and may be the one in which it lands on another face.", "Whatever has over nine atoms other than H is in a wider cell than the rest. Each energy is taken against its own cell's clean slab."], "run_times": ["a search for a fragment's poses with the learned potential PET-MAD (137 atoms): 1,999 s on 16 vCPUs (Intel Xeon).", "a search for a step's saddles with the learned potential PET-MAD (138 atoms): 10,165 s on 16 vCPUs (Intel Xeon).", "rev-vdW-DF2 search for a saddle and its ends in our DFT code, with the learned potential PET-MAD choosing the steps (138 atoms): 9,278 s on 16 vCPUs (AMD EPYC).", "rev-vdW-DF2 relaxation of a slab in our DFT code (100 atoms): 59 s on 16 vCPUs (AMD EPYC).", "rev-vdW-DF2 single point on a slab in our DFT code, with a search for lower electronic states, 3 runs (100 to 138 atoms): 39 to 1,316 s each on 16 vCPUs (AMD EPYC).", "r²SCAN+rVV10 single point on a slab in our DFT code, with a search for lower electronic states, 2 runs (100 to 138 atoms): 298 to 491 s each on 16 vCPUs (AMD EPYC).", "optB88-vdW single point on a slab in our DFT code, with a search for lower electronic states, 2 runs (100 to 138 atoms): 86 to 593 s each on 16 vCPUs (AMD EPYC, Intel Xeon).", "RPBE single point on a slab in our DFT code, with a search for lower electronic states, 2 runs (100 to 138 atoms): 68 to 103 s each on 16 vCPUs (AMD EPYC).", "searches for saddles and their ends with a learned potential, and not DFT (138 atoms): 36 s on one shared H100.", "rev-vdW-DF2 relaxation of a held top in our DFT code, with the learned potential PET-MAD choosing the steps (138 atoms): 310 s on 16 vCPUs (Intel Xeon).", "rev-vdW-DF2 force constants of an adsorbate by finite differences in our DFT code, 7 runs (138 atoms): 1,106 to 5,517 s each on 16 vCPUs (AMD EPYC, Intel Xeon)."]}